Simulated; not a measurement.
{"formula": "Zn2GeTe4", "space_group": "I-42m", "property": "effective masses", "method": {"name": "r²SCAN+rVV10 without spin–orbit coupling or phonons, as the bare bands' conductivity masses, averaged over each edge's carriers at 300 K", "program": "The DFT code and BoltzTraP2 26.3.1", "known_error": "In our tests against HSE06 with spin–orbit coupling, r²SCAN's mean masses were 8% off for the electrons of 12 semiconductors and 13% off for the holes of nine, which were mostly too light."}, "notes": ["A carrier's mass is the harmonic mean over directions.", "The distance to the next band is the least at one k-point, among the states within 0.1 eV of the edge.", "Spin–orbit coupling on its heavy atoms can change the masses markedly.", "Coordinates of k are in the reciprocal axes of the conventional cell.", "The remaining notes are on the crystal's structure and ground state.", "Without spin–orbit coupling, a narrow gap in r²SCAN+rVV10 of a compound of Sb, Te, Hg or Tl can be too wide as well as too narrow.", "With spin–orbit coupling a gap in r²SCAN+rVV10 is usually too narrow, so it needn't be nearer the real one than the gap without."], "values": {"electron_mass_mₑ": 0.48, "electron_masses_by_direction_mₑ": {"in the ab plane": 0.44, "along c": 0.57}, "electron_density_of_states_mass_mₑ": 0.46, "effective_density_of_conduction_states_at_300_K_per_cm3": 7.8e+18, "conduction_bottom_at": "zone-boundary point k = (0, 0, 1)", "distance_to_the_next_conduction_band_eV": 1.48, "hole_mass_mₑ": 0.58, "hole_masses_by_direction_mₑ": {"in the ab plane": 0.58, "along c": 0.57}, "hole_density_of_states_mass_mₑ": 1.7, "effective_density_of_valence_states_at_300_K_per_cm3": 5.3e+19, "valence_top_at": "Γ", "distance_to_the_next_valence_band_eV": 0.0}, "structure": {"cell": {"a": 6.056, "c": 11.534}, "sites": [["Zn", "4d", 0, 0.5, 0.25], ["Ge", "2a", 0, 0, 0], ["Te", "8i", 0.2398, 0.2398, 0.3828]], "relaxed_in": "r²SCAN+rVV10", "starting_structure": "a calculated one, made by putting other elements into a structure from the Materials Project or the Crystallography Open Database and relaxing it with the learned potential PET-OMat"}, "ground_state": {"method": "r²SCAN+rVV10", "program": "dft", "energy_above_hull_meV_per_atom": 17, "magnetic_order": "none"}, "run_times": {"this_property": ["r²SCAN+rVV10 single point with band energies (7 atoms, 5×5×5 k-mesh, bands at 30 k-points): 17 s on 4 vCPUs (AMD EPYC).", "r²SCAN+rVV10 single point with band energies, 5 runs (7 atoms, 5×5×5 k-mesh): from 10 s to 21 s (both of those: bands at 320 k-points) on 16 vCPUs (AMD EPYC), summing to 78 s.", "BoltzTraP2, band interpolation and Boltzmann transport (7 atoms, 4 bands, 672 irreducible k-points): 20 s on 4 vCPUs (AMD EPYC).", "Together these used 23 vCPU-minutes."]}}